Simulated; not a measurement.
{"formula": "NbCrGaC", "space_group": "P-6m2", "property": "relaxed structure and formation energy", "method": {"name": "r²SCAN", "program": "dft", "known_error": "On magnetic metals in our tests, it missed measured formation enthalpies by 0.08 eV per atom and volumes by 2% on average. Its competing phases and elements may have used any of our builds. Put on one zero, their energies agreed within 0.13 meV per atom in nine of ten, but about one magnetic run in fifty ended in another state."}, "notes": ["A learned potential took the relaxation's first steps, and DFT finished it. No distortion of lower symmetry was looked for, except any that an order of spins or orbitals brings, so the crystal may be unstable against one.", "The hull is built from a list of measured and predicted phases of these elements, in the same method. Most of those were relaxed by a learned potential and then loosely by DFT, which in a few left the potential's cell as it was.", "In our tests the cohesive energies of 22 transition metals missed by 0.4 eV per atom on average, and a compound carries its elements' errors in proportion.", "The states at the Fermi level are averaged over about 0.1 eV.", "A label such as Ga1 counts that element's sites, in the structure's order.", "The formation energy is relative to bcc Nb, antiferromagnetic bcc Cr, α-Ga and graphite.", "Our list of phases has no other structure of this formula, so none was compared.", "r²SCAN puts the magnetic metals Cr, Fe and Co too low in energy beside many of their compounds, so one that has been made can seem unstable, most of all where that element is among its competing phases. In our tests, the formation energies of CoSb, Co₂P, Zr₂Co, HfCo₂, FeGe, FeSi and Cr₃Si lay about 0.1 to 0.2 eV per atom above measured ones, but those of Pt's alloys with Cr or Fe (CrPt₃, FePt, FePt₃ and Fe₃Pt) lay about as far below.", "r²SCAN can give a metal moments that are too large, or that the real one lacks, and can choose the wrong order."], "structure": {"cell": {"a": 3.033, "c": 13.179}, "sites": [["Nb", "2g", 0, 0, 0.3317], ["Cr", "2h", "1/3", "2/3", 0.1571], ["Ga", "1a", 0, 0, 0], ["Ga", "1d", "1/3", "2/3", 0.5], ["C", "2i", "2/3", "1/3", 0.2295]], "relaxed_in": "r²SCAN", "before_relaxation": {"source": "a calculated one from the Open Quantum Materials Database", "space_group": "P-6m2", "cell": {"a": 3.055, "c": 13.072}, "sites": [["Nb", "2g", 0, 0, 0.3291], ["Cr", "2h", "1/3", "2/3", 0.1576], ["Ga", "1a", 0, 0, 0], ["Ga", "1d", "1/3", "2/3", 0.5], ["C", "2i", "2/3", "1/3", 0.2275]]}}, "values": {"formation_energy_eV_per_atom": -0.326, "energy_above_hull_meV_per_atom": 59, "cohesive_energy_eV_per_atom": 5.42, "band_gap_eV": 0.0, "states_at_fermi_level_per_eV_per_atom": 0.4, "unenhanced_sommerfeld_coefficient_mJ_per_K2_per_mol_of_atoms": 0.94, "density_g_per_cm3": 7.17, "volume_Å3_per_atom": 13.12, "magnetic_order": "antiferromagnetic", "kind_of_order_is_decided_in_this_method": true, "net_moment_μB_per_formula_unit": 0.0, "dimensions_of_bonding": 3, "is_polar": false, "nearest_neighbours_Å": {"Cr–C": 1.99, "Nb–C": 2.21, "Cr–Ga": 2.71, "Nb–Ga": 2.83}, "neighbours": {"Nb": "3 C at 2.21 Å, 3 Ga at 2.83 Å, 3 Cr at 2.89 Å and 6 Nb at 3.03 Å", "Cr": "3 C at 1.99 Å, 3 Ga at 2.71 Å, 3 Nb at 2.89 Å and 6 Cr at 3.03 Å", "Ga1": "6 Cr at 2.71 Å and 6 Ga at 3.03 Å [anticuboctahedron]", "Ga2": "6 Nb at 2.83 Å and 6 Ga at 3.03 Å [anticuboctahedron]", "C": "3 Cr at 1.99 Å and 3 Nb at 2.21 Å [CCr₃Nb₃ octahedron, angles 87 to 99°]"}, "lowest_mixture_of_other_formulas": [{"formula": "Nb6C5", "space_group": "P3_112", "share_of_atoms": 0.458, "formation_energy_eV_per_atom": -0.702, "structure_is_by_analogy": true}, {"formula": "CrGa", "space_group": "P4/mmm", "share_of_atoms": 0.306, "formation_energy_eV_per_atom": -0.126, "structure_is_by_analogy": true}, {"formula": "Cr2GaC", "space_group": "P6_3/mmc", "share_of_atoms": 0.167, "formation_energy_eV_per_atom": -0.105, "structure_is_from": "the Materials Project"}, {"formula": "CrGa4", "space_group": "Im-3m", "share_of_atoms": 0.069, "formation_energy_eV_per_atom": -0.105, "structure_is_from": "the Materials Project"}], "energy_above_that_mixture_meV_per_atom": 59}, "notes_on_the_results": {"notes": ["Through its 3 C, Nb shares edges with 3 Cr, and corners with 6 Nb (Nb–C–Nb 87°) and 3 Cr. Through its 3 C, Cr shares edges with 3 Nb, and corners with 3 Nb and 6 Cr (Cr–C–Cr 99°). That count leaves out Ga."]}, "run_times": {"relaxation_and_ground_state": ["The learned potential PET-OMat, first guess at the structure, which DFT may not use (8 atoms): 9 s on 4 vCPUs (Intel Xeon).", "r²SCAN single point, 14 runs: from 7 s (8 atoms, 432 k-points, light settings) to 77 s (8 atoms, 1,024 k-points, spin-polarised) on 4 vCPUs (Intel Xeon), summing to 6.2 min.", "r²SCAN single point, 12 runs (spin-polarised): from 15 s (16 atoms, 216 k-points, light settings) to 73 s (32 atoms, 256 k-points) on 16 vCPUs, summing to 6.5 min.", "r²SCAN relaxation, 6 runs (spin-polarised): from 17 s (8 atoms, 432 k-points, 6 steps) to 2.7 min (32 atoms, 100 k-points, 6 steps) on 16 vCPUs, summing to 5.1 min.", "r²SCAN single point with band energies (16 atoms, 512 k-points, bands at 122 k-points, spin-polarised): 46 s on 16 vCPUs (Intel Xeon).", "Together these used 3.7 vCPU-hours."]}}